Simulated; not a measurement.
{"formula": "TaSe2", "space_group": "R3m", "property": "relaxed structure and formation energy", "method": {"name": "r²SCAN+rVV10", "program": "dft", "known_error": "On layered crystals in our tests, it missed measured formation enthalpies by 0.08 eV per atom and volumes by 1.9% on average. Its competing phases and elements may have used one too. Put on one zero, their energies agreed within 0.13 meV per atom in nine of ten, but about one magnetic run in fifty ended in another state."}, "notes": ["A learned potential took the relaxation's first steps, and DFT finished it. No distortion of lower symmetry was looked for, except any that an order of spins or orbitals brings, so the crystal may be unstable against one.", "The values with spin–orbit coupling rest on a further run, with no atom moved and the spins started along c. All the others leave it out.", "The hull is built from a list of measured and predicted phases of these elements, in the same method. Most of those were relaxed by a learned potential and then loosely by DFT, which in a few left the potential's cell as it was.", "In our tests the cohesive energies of 22 transition metals missed by 0.4 eV per atom on average, and a compound carries its elements' errors in proportion.", "A label such as Se1 counts that element's sites, in the structure's order.", "The formation energy is relative to bcc Ta and trigonal Se.", "Its gap is called direct or indirect in the zone of the magnetic cell, which is 4 times as large as the crystal's primitive cell and folds its bands.", "The magnetic orders were compared without spin–orbit coupling, which is strong on Ta, and can change which is lowest.", "r²SCAN+rVV10 can choose the wrong magnetic order, or give one to a crystal that really has none."], "caution": "Some of these results are doubtful; see the notes after them.", "structure": {"cell": {"a": 3.451, "c": 19.483}, "sites": [["Ta", "3a", 0, 0, 0], ["Se", "3a", 0, 0, 0.2479], ["Se", "3a", 0, 0, 0.419]], "relaxed_in": "r²SCAN+rVV10", "before_relaxation": {"source": "a calculated one from the Materials Project", "space_group": "R3m", "cell": {"a": 3.472, "c": 20.218}, "sites": [["Ta", "3a", 0, 0, 0], ["Se", "3a", 0, 0, 0.251], ["Se", "3a", 0, 0, 0.4158]]}}, "values": {"formation_energy_eV_per_atom": -0.943, "energy_above_hull_meV_per_atom": 0, "cohesive_energy_eV_per_atom": 5.52, "band_gap_eV": 0.15, "gap_is_direct": false, "least_direct_gap_eV": 0.29, "density_g_per_cm3": 8.4, "volume_Å3_per_atom": 22.33, "magnetic_order": "antiferromagnetic", "kind_of_order_is_decided_in_this_method": true, "net_moment_μB_per_formula_unit": 0.0, "formation_energy_with_spin_orbit_eV_per_atom": -0.941, "band_gap_with_spin_orbit_eV": 0.0, "dimensions_of_bonding": 2, "is_polar": true, "nearest_neighbours_Å": {"Ta–Se": 2.6}, "neighbours": {"Ta": "6 Se at 2.60 Å and 6 Ta at 3.45 Å [TaSe₆ trigonal prism]", "Se1": "3 Ta at 2.60 Å", "Se2": "3 Ta at 2.60 Å"}, "lowest_mixture_of_other_formulas": [{"formula": "Ta7Se12", "space_group": "C2/m", "share_of_atoms": 0.704, "formation_energy_eV_per_atom": -0.915, "structure_is_by_analogy": true}, {"formula": "TaSe3", "space_group": "P2_1/m", "share_of_atoms": 0.296, "formation_energy_eV_per_atom": -0.762, "structure_is_from": "the Materials Project"}], "energy_above_that_mixture_meV_per_atom": -73}, "measured": ["Measured: band gap 0 eV (a metal, no gap).", "Measured: density 8.6 g/cm³ (3R).", "Measured on TaSe2 (P63/mmc): volume 21.75 Å³/atom (diffraction).", "Measured on TaSe2 (P63/mmc): volume 21.67 Å³/atom (diffraction)."], "notes_on_the_results": {"notes": ["Through its 6 Se, Ta shares edges with 6 Ta.", "The strongest bonds, judged by their lengths, form layers, and the shortest contact between those is Se–Se at 3.74 Å.", "Another structure of this formula, a measured one (COD 2310532) in space group P6_3/mmc, lies 4 meV per atom above the crystal, which counts as a tie, and has nearly the same volume.", "The relaxed crystal is itself among the listed phases, one from the Materials Project, and the Materials Project or the COD lists a sample in its space group.", "In its magnetic order, a distortion shifts atoms by up to 0.01 Å, which is averaged out in the structure that is given.", "With spin–orbit coupling any gap is at most 0.01 eV.", "Calculated moments can open a gap as narrow as this crystal's in one that is really a metal, as r²SCAN's do in TaSe₂, though a real gap may also be wider."]}, "run_times": {"relaxation_and_ground_state": ["r²SCAN+rVV10 single point, 6 runs: from 6 s (3 atoms, 722 k-points, light settings) to 13 s (3 atoms, 784 k-points, spin-polarised, light settings) on 4 vCPUs (AMD EPYC), summing to 57 s.", "r²SCAN+rVV10 single point, 4 runs (spin-polarised, light settings): from 9 s (6 atoms, 392 k-points) to 18 s (12 atoms, 256 k-points) on 16 vCPUs (AMD EPYC), summing to 51 s.", "r²SCAN+rVV10 relaxation (3 atoms, 578 k-points, spin-polarised, 7 steps): 25 s on 4 vCPUs (AMD EPYC).", "r²SCAN+rVV10 relaxation, 3 runs (spin-polarised): from 13 s (12 atoms, 81 k-points, 5 steps) to 54 s (12 atoms, 800 k-points, 2 steps) on 16 vCPUs (AMD EPYC), summing to 88 s.", "r²SCAN+rVV10 single point with band energies, 4 runs (12 atoms, spin-polarised): from 10 s (48 k-points, bands at 12 k-points) to 58 s (800 k-points, bands at 38 k-points) on 16 vCPUs (AMD EPYC), summing to 2.9 min.", "r²SCAN+rVV10+SOC single point with band energies (12 atoms, 48 k-points, bands at 12 k-points): 2.4 min on 16 vCPUs (AMD EPYC).", "Together these used 2.1 vCPU-hours."]}}